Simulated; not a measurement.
{"formula": "Ni3TeO6", "space_group": "R-3", "property": "orbital make-up of the electronic states", "method": {"name": "r²SCAN+U (U = 2.4 eV on Ni), with Löwdin's projections of the states", "program": "our DFT code", "known_error": "In our tests on eleven compounds of Cr to Ni, VASP's U, which acts on other orbitals than our DFT code's, gave the d states 1 to 9 points more of the valence edge, in one made the lowest empty state another band's, and moved the d states' centre up by up to 0.4 eV and the anion's p down by up to 0.6 in the five where those were compared, while another choice of orbitals often changes a share by 10 to 60% of itself."}, "notes": ["Our DFT code projects the states on free atoms' orbitals, made orthogonal by Löwdin's method, and our own script averages over energy, so counts and shares are approximate.", "A shell's centre is the mean energy of the middle 80% of its filled states, over all its element's atoms, and its marks are the means around their 10% and 90% points. Its count includes its share of the bonds, so a formally empty shell has one too.", "What a shell has below the lowest energy that is counted, as in the 2s bands of N, O and F, is left out, so its count can be short.", "Energies are from the valence-band top, and states are counted down to −12 eV, or −17 for Te 5s. A shell may have gaps between its marks, so its centre is a mean and needn't be a level. Weight in a distant band can pull a mark far out, and the centre too.", "The U lowers the filled states of the shell that it acts on and raises the empty ones, so these figures depend on its size.", "The shares of the highest filled and the lowest empty state are means over any states that are degenerate with them. Those within 0.3 eV can differ, since a flatter band nearby can outweigh that state.", "These states are calculated without spin–orbit coupling, which would split Te 5p.", "The remaining notes are on the crystal's structure and ground state.", "In our tests on oxides of divalent Mn or Ni, the gap in r²SCAN with a U was mostly too narrow, by up to 1.8 eV.", "r²SCAN+U can choose the wrong magnetic order, or give one to a crystal that really has none."], "caution": "Some of these results are doubtful; see the notes after them.", "values": {"filled_shells": {"Ni 3d": {"electrons_per_atom": 8.2, "centre_eV": -2.55, "lower_mark_eV": -5.0, "upper_mark_eV": -0.8}, "Te 5s": {"electrons_per_atom": 0.7, "centre_eV": -9.8, "lower_mark_eV": -10.2, "upper_mark_eV": -6.4}, "Te 5p": {"electrons_per_atom": 1.2, "centre_eV": -5.81, "lower_mark_eV": -6.7, "upper_mark_eV": -2.4}, "O 2p": {"electrons_per_atom": 5.1, "centre_eV": -3.04, "lower_mark_eV": -6.2, "upper_mark_eV": -0.6}}, "shares_within_0.3_eV_of_the_valence_band_top_percent": {"O 2p": 67, "Ni 3d": 31, "the rest": 2}, "shares_within_0.3_eV_of_the_conduction_band_bottom_percent": {"O 2p": 24, "Te 5s": 20, "Ni 3d": 4, "the rest": 53}, "shares_of_the_highest_filled_state_percent": {"O 2p": 68, "Ni 3d": 30, "the rest": 2}, "shares_of_the_lowest_empty_state_percent": {"O 2p": 20, "Te 5s": 19, "Ni 3d": 2, "the rest": 59}}, "structure": {"cell": {"a": 8.555, "c": 10.311}, "sites": [["Ni", "18f", 0.0446, 0.2644, 0.2088], ["Te", "3a", 0, 0, 0], ["Te", "3b", 0, 0, 0.5], ["O", "18f", 0.0259, 0.1882, 0.8837], ["O", "18f", 0.0302, 0.2026, 0.3989]], "relaxed_in": "r²SCAN+U (U = 2.4 eV on Ni)", "starting_structure": "a calculated one from the Alexandria database"}, "ground_state": {"method": "r²SCAN+U", "program": "our DFT code", "energy_above_hull_meV_per_atom": 39, "magnetic_order": "antiferromagnetic"}, "notes_on_the_results": {"notes": ["The rest of the states lies in shells that aren't named, such as most elements' outer s, or in no orbital, as between the atoms. At the conduction-band bottom it is so large that the named shells are a poor description. Most metals' empty p shells aren't projected on, so their neighbours' counts and shares take in part of that weight.", "The remaining notes are on the crystal's structure and ground state.", "The crystal lies 39 meV per atom above another structure of this formula, a measured one (COD 2211031) in space group R3."]}, "run_times": {"this_property": ["Our DFT code, r²SCAN+U single point with density of states (20 atoms, 4×4×4 k-mesh, 9×9×9 k-mesh for the density of states, spin-polarised): 3.9 min on 16 vCPUs (AMD EPYC)."]}}